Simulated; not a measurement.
{"formula": "Cu2BeSiS4", "space_group": "I-42m", "property": "lattice thermal conductivity", "of": {"temperature_K": 600}, "method": {"name": "the phonons' Boltzmann equation with three-phonon, four-phonon and isotope scattering, and wave-like tunnelling between branches, on forces from r²SCAN", "program": "The DFT code, phono3py 4.13 and FourPhonon 1.3, with our own scripts for the force constants", "known_error": "In our test of r²SCAN near 300 K on 7 crystals with such strongly damped phonons, it was typically a factor of 1.4 from the measured value, and mostly too low."}, "notes": ["The crystal is taken as perfectly ordered, and any mixing of its elements on one kind of site, as in a solid solution, would usually lower the conductivity, and greatly if their masses differ widely.", "The conductivity is a mean over directions, for the perfect lattice as it is at 0 K, whether or not that survives to this temperature.", "The force constants were fitted to the forces in 140 randomly displaced supercells, with Born charges found by perturbation theory with r²SCAN.", "The strongest bonds set the cubic forces' share, which says little of a loosely held atom.", "The carriers' medians are weighted by the heat that each mode carries, and that of the free path needn't be the product of the other two. These medians follow whichever modes still carry the heat, so more scattering can raise them.", "Branches are counted from the lowest at each wavevector.", "The phonons' mesh has 1,210 wavevectors, and a listed mode's share of the heat is that of all its equivalent wavevectors together. The modes nearest Γ also stand for the longer waves that the mesh misses, so their shares, and those of the lowest frequencies, depend on the mesh. The four-phonon rates are sampled at random, so the lifetime and share of a mode that is scattered mostly that way can be far off.", "Tunnelling between branches is in the conductivity, and is left out of the shares of the heat and of the medians.", "The grains' walls are taken to scatter every phonon. The values by axis within one grain have the bulk crystal's tunnelling.", "Wavevectors q are in the reciprocal axes of the conventional cell.", "The remaining notes are on the crystal's structure and ground state.", "r²SCAN puts Cu's and Ag's filled d levels too high, so such a compound's gap is typically 0.6 to 1.1 eV too narrow, and can close."], "caution": "Some of these results are doubtful; see the notes after them.", "values": {"conductivity_W_per_m_K": 4.4, "conductivity_by_axis_W_per_m_K": {"a": 4.7, "b": 4.7, "c": 4.0}, "isotopically_pure_conductivity_W_per_m_K": 4.4, "conductivity_in_100_nm_grains_W_per_m_K": 2.8, "conductivity_by_axis_within_one_100_nm_grain_W_per_m_K": {"a": 3.2, "b": 3.2, "c": 2.0}, "frequency_below_which_heat_is_carried_in_100_nm_grains_cm-1": {"50%": 70, "90%": 181}, "percent_of_heat_by_the_lowest_three_branches_in_100_nm_grains": 64, "lattice_thermal_diffusivity_mm2_per_s": 1.9, "isochoric_heat_capacity_MJ_per_m3_K": 2.38, "heat_carriers": {"median_free_path_nm": 51, "median_speed_km_per_s": 3.2, "median_lifetime_ps": 13, "percent_of_heat_capacity_that_carries_half_the_heat": 0.44}, "frequency_below_which_heat_is_carried_cm-1": {"50%": 51, "90%": 163}, "percent_of_heat_by_frequency_cm-1": {"0 to 25": 21, "25 to 50": 28, "50 to 75": 21, "75 to 100": 7, "100 to 125": 2, "125 to 150": 6, "150 to 175": 7, "175 to 200": 2, "200 to 225": 0, "225 to 250": 0, "over 250": 5}, "percent_of_heat_by_branch": {"1": 34, "2": 23, "3": 20, "4": 1, "5": 1, "6": 0, "7 to 24": 21}, "modes_that_carry_the_most_heat": [{"branch": 1, "at": "q = (1/11, 0, 0)", "equivalent_wavevectors": 4, "frequency_cm-1": 23, "speed_km_per_s": 3.7, "lifetime_ps": 88, "percent_of_heat": 5.4}, {"branch": 3, "at": "q = (1/11, 0, 0)", "equivalent_wavevectors": 4, "frequency_cm-1": 36, "speed_km_per_s": 5.7, "lifetime_ps": 35, "percent_of_heat": 5.1}, {"branch": 3, "at": "q = (0, 0, 1/5)", "equivalent_wavevectors": 2, "frequency_cm-1": 39, "speed_km_per_s": 6.1, "lifetime_ps": 46, "percent_of_heat": 4.0}, {"branch": 1, "at": "q = (1/11, 0, 1/5)", "equivalent_wavevectors": 8, "frequency_cm-1": 25, "speed_km_per_s": 2.8, "lifetime_ps": 58, "percent_of_heat": 3.5}, {"branch": 3, "at": "q = (1/11, 0, 1/5)", "equivalent_wavevectors": 8, "frequency_cm-1": 56, "speed_km_per_s": 5.9, "lifetime_ps": 13, "percent_of_heat": 3.5}, {"branch": 1, "at": "q = (1/11, 1/11, 0)", "equivalent_wavevectors": 4, "frequency_cm-1": 24, "speed_km_per_s": 2.7, "lifetime_ps": 120, "percent_of_heat": 3.4}, {"branch": 2, "at": "q = (0, 0, 1/5)", "equivalent_wavevectors": 2, "frequency_cm-1": 24, "speed_km_per_s": 3.8, "lifetime_ps": 89, "percent_of_heat": 3.0}, {"branch": 1, "at": "q = (0, 0, 1/5)", "equivalent_wavevectors": 2, "frequency_cm-1": 24, "speed_km_per_s": 3.8, "lifetime_ps": 89, "percent_of_heat": 3.0}], "heat_capacity_weighted_anharmonic_linewidth_percent_of_frequency": 4.7, "cubic_forces_at_classical_thermal_displacements_percent_of_harmonic": 25, "four_phonon_percent_of_heat_carrying_phonons_scattering": 20, "tunnelling_percent_of_conductivity": 6}, "structure": {"cell": {"a": 5.005, "c": 10.596}, "sites": [["Cu", "4d", 0, 0.5, 0.25], ["Be", "2a", 0, 0, 0], ["Si", "2b", 0, 0, 0.5], ["S", "8i", 0.2493, 0.2493, 0.1158]], "relaxed_in": "r²SCAN", "starting_structure": "a calculated one, made by putting other elements into a structure from the Materials Project or the Crystallography Open Database and relaxing it with the learned potential PET-OMat"}, "ground_state": {"method": "r²SCAN", "program": "dft", "energy_above_hull_meV_per_atom": 35, "magnetic_order": "none"}, "notes_on_the_results": {"notes": ["The conductivity would be 25% higher without four-phonon scattering, and unchanged in the relaxation-time approximation.", "Our own correction for the longest sound waves, which phono3py's mesh samples poorly, gives 16% of the conductivity.", "Tunnelling isn't calculated again for the mean values without four-phonon scattering, with one isotope of each element and in grains, but is held at 0.25 W/(m K).", "By the fitted force constants, the lowest optical mode at Γ is 110 cm⁻¹, moving the atoms mostly along c, with 89% of its kinetic energy on Cu and 11% on S; and the lowest mode of the waves that double the cell, at q = (1/2, 1/2, 0), is 72 cm⁻¹, moving the atoms mostly perpendicular to c, with 81% of its kinetic energy on Cu and 19% on S.", "At 600 K its phonons are strongly damped. Heat then also shifts their frequencies, which is left out, and can change the value by a third or more.", "A separate calculation of its harmonic spectrum, by frozen waves, found no imaginary mode at its own wavevectors.", "The remaining notes are on the crystal's structure and ground state.", "The crystal lies 35 meV per atom above another structure of this formula, one from our own calculations in space group I-4."]}, "run_times": {"this_property": ["Drawing of randomly displaced supercells: 1 s on 4 vCPUs (AMD EPYC).", "r²SCAN single point, 64 runs: from 8 s (40 atoms, 12 k-points) to 18 s (40 atoms, 24 k-points) on 16 vCPUs, summing to 12 min.", "r²SCAN single point, 80 runs: from 13 s (24 atoms, 16 k-points) to 28 s (32 atoms, 16 k-points) on 4 vCPUs (AMD EPYC), summing to 26 min.", "r²SCAN DFPT permittivity and Born charges with their ground state (8 atoms, 128 k-points, further k-points of its own for the field's response): 28 s on 4 vCPUs (AMD EPYC).", "phono3py and FourPhonon, phonon Boltzmann transport with three-phonon scattering and randomly sampled four-phonon processes, after a fit of force constants to given forces (8 atoms, 1,210 three-phonon q-points): 2.9 min on 16 vCPUs (AMD EPYC).", "Together these used 5.6 vCPU-hours."]}}